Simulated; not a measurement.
{"formula": "Ni3Cu", "space_group": "C2/m", "property": "surface energy and work function", "of": {"face": "(2 0 -1)", "terminations": ["Cu, with Ni at 0.81 Å beneath it as cut", "Ni, with Ni at 0.80 Å and Ni at 1.61 Å beneath it as cut"]}, "method": {"name": "r²SCAN on a slab", "program": "dft", "known_error": "In our r²SCAN tests on four faces of Fe and Ni, work functions were 0.25 to 1.0 eV too low, and Fe's mean surface energy matched measurement; other magnets' are untested."}, "notes": ["The slab was started in the crystal's magnetic order, and no other was tried at the face.", "The surface stress is rough: in our test on one face of a metal, it went from 0.8 to 1.9 N/m with the mesh and the thickness.", "The moments are sizes, for each element's outermost atoms, however deep those lie. Each is within a sphere whose radius is about 0.4 of its atom's shortest bond, so a change in that bond at the face changes the value by that alone.", "The cut breaks 37.5 Ni–Cu (2.47 to 2.49 Å) and 30.0 Ni–Ni (2.45 to 2.49 Å) bonds per nm², for the two new faces together.", "The slab's two sides differ, so its energy and stress are their means, and any pair of numbers is in the order of the terminations.", "The slab is bare and stoichiometric. A learned potential (PET-OMat) chose its cut and starting positions, from which r²SCAN relaxed it, with its middle held. A reconstruction may have been missed, and no other thickness was tried.", "The remaining notes are on the crystal's structure and ground state.", "r²SCAN can give a metal moments that are too large, or that the real one lacks, and can choose the wrong order."], "caution": "The crystal's structure or ground state is in some doubt; see the notes after the results.", "structure": {"cell": {"a": 8.217, "b": 2.471, "c": 4.291, "beta": 100.14}, "sites": [["Ni", "2a", 0, 0, 0], ["Ni", "4i", 0.2522, 0, 0.7542], ["Cu", "2d", 0, 0.5, 0.5]], "relaxed_in": "r²SCAN", "starting_structure": "a calculated one from the Alexandria database", "slab": {"atoms": 16, "thickness_A": 12.9, "surface_cell": {"a": 2.47, "b": 5.53, "gamma": 77.1}}}, "values": {"mean_surface_energy_J_per_m2": 2.23, "work_function_eV": [4.56, 4.63], "mean_tensile_surface_stress_averaged_over_directions_N_per_m": 2.3, "outer_atoms_move_out_from_slab_middle_A": [{"Cu": -0.05}, {"Ni": -0.1}], "moment_within_spheres_of_topmost_atoms_μB": [{"Ni": 0.83}, {"Ni": 0.9}], "their_moment_within_spheres_in_the_crystal_μB": [{"Ni": 0.7}, {"Ni": 0.7}]}, "ground_state": {"method": "r²SCAN", "program": "dft", "energy_above_hull_meV_per_atom": 38, "magnetic_order": "ferromagnetic"}, "notes_on_the_results": {"notes": ["Another cut of this face gives 2.23 J/m².", "The remaining notes are on the crystal's structure and ground state.", "Another structure of this formula, one from Alexandria in space group R-3m, lies 12 meV per atom below the crystal."]}, "run_times": {"this_property": ["The learned potential PET-OMat, first guess at the structure, which DFT may not use (4 atoms): 7 s on 4 vCPUs (Intel Xeon).", "The learned potential PET-OMat, screening and relaxations of candidate slabs, 4 runs (at most 96 atoms): from 30 s (1 face) to 65 s (13 faces) on 16 vCPUs (AMD EPYC), summing to 2.6 min.", "r²SCAN relaxation in a fixed cell, 5 runs (spin-polarised, cell with vacuum, 4 steps): from 33 s (12 atoms, 135 k-points) to 2.0 min (32 atoms, 60 k-points) on 16 vCPUs (AMD EPYC), summing to 6.1 min.", "r²SCAN single point, 10 runs (spin-polarised): from 34 s (4 atoms, 4,620 k-points) to 2.7 min (32 atoms, 132 k-points, cell with vacuum) on 16 vCPUs (AMD EPYC), summing to 13 min.", "Together these used 5.8 vCPU-hours.", "These runs were for 5 cuts of its faces together."]}}